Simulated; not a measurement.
{"formula": "Cu3Ga", "space_group": "P6_3/mmc", "property": "optical response and colour of a metal", "method": {"name": "r²SCAN", "program": "dft", "known_error": "In our tests on 21 metals, its reflectance near 633 nm missed the measured one by 4 percentage points in the median, but by 19 to 28 in copper, TiN and AuAl₂, and in an earlier test by 38 in VN."}, "notes": ["The spectrum is that of independent particles, without local fields or spin–orbit coupling. The free electrons' damping isn't calculated, but taken as 0.1 eV. The transitions between bands are smeared by 0.1 eV, and their lifetimes, which would smooth peaks and dips, are left out.", "A reflectance is a flat surface's at normal incidence, and the colour is that of its mirror reflection in daylight. They and ε are means over polarisations. The film is free-standing and has that mean ε, and the sunlight is AM1.5G. The sphere is far smaller than the wavelength, and a value for a range is a mean over photon energy. The dip is the lowest clear local minimum from 390 to 750 nm, and its place is only rough.", "r²SCAN puts the filled d bands of Cu too high, so any transitions from them begin too low, in a true metal by some tenths of an eV.", "The lowest plasmon is taken as the first energy at which ε₁ rises through zero with an ε₂ under 2, or under 5 if that zero is sharp. The strongest peak of energy loss can lie far higher. Over 8 eV ε₁ often grazes zero, so the plasmon can be many eV wide, and another zero could have counted. Its energy hasn't been tested against measurement."], "structure": {"cell": {"a": 5.168, "c": 4.198}, "sites": [["Cu", "6h", 0.8347, 0.6694, 0.25], ["Ga", "2c", "1/3", "2/3", 0.25]], "relaxed_in": "r²SCAN", "starting_structure": "a calculated one from the Materials Project"}, "values": {"unscreened_plasma_energy_of_free_electrons_eV": 8.23, "least_unscreened_plasma_energy_over_polarisations_eV": 7.75, "polarisation_of_plasmon_and_onset": "along c", "lowest_plasmon_eV": 13.73, "interband_onset_eV": null, "reflectance_percent": {"450 nm": 47, "550 nm": 58, "633 nm": 82, "650 nm": 84}, "permittivity_at_633_nm": {"ε1": -12, "ε2": 5.0}, "dip_in_reflectance": {"wavelength_nm": 500, "reflectance_percent": 40}, "interband_ε2": {"0.5 eV": 59, "0.75 eV": 41, "1 eV": 19, "1.25 eV": 8.2, "1.5 eV": 5.6, "2 eV": 4.1, "3 eV": 12, "5 eV": 7.7}, "plasmonic_quality_−ε1/ε2_at_633_nm": 2.4, "colour_CIELAB": {"L*": 82, "a*": 15, "b*": 14, "C*": 21}, "sunlight_absorbed_by_an_opaque_piece_percent": 22, "daylight_through_a_10_nm_film_percent": 50, "width_of_hyperbolic_range_eV": 0.0, "absorption_of_a_small_sphere_in_water_um2_per_um3": {"400 to 700 nm": 25, "700 to 1350 nm": 1.3}, "mean_interband_ε2_from_800_to_2500_nm": 25}, "ground_state": {"method": "r²SCAN", "program": "dft", "energy_above_hull_meV_per_atom": 0, "magnetic_order": "none"}, "notes_on_the_results": {"notes": ["The free electrons' plasma energy is 8.23 eV (7.8 across c and 9.1 along c). The plasmon is given for light polarised along c, where the crystal conducts best. With the transitions between bands, the lowest plasmon lies at 13.73 eV, where that polarisation's ε₁ rises through zero and ε₂, with the free electrons' part, is 1.2.", "Up to 8 eV, the mean ε₂ of the transitions between bands has a local peak of 12 at 3.1 eV. For light polarised along c, the ε₂ of the transitions between bands is already over 1 at 0.3 eV, the lowest energy that is looked at, so no onset is given. A clear window, in which it stays under 1 just above the plasmon, is looked for only where the plasmon lies under 5 eV.", "Between 0.5 and 5 eV, a small sphere of it in water absorbs with its most prominent peak at 2.32 eV, where its cross-section for each volume is 41 μm² per μm³ and ε is −3.7 + 5.3i. By 5 eV that cross-section has risen further, to 66. The sphere's plasmon needs ε₁ near −3.5 and a small ε₂.", "From 2.47 eV to 2.67 eV, ε₁ is negative for one polarisation and positive for another. But to count as hyperbolic it has to be larger in size than ε₂ in both, and no such range is 0.05 eV wide. Within that stretch it comes nearest at 2.56 eV, where ε is 1.2 + 9.3i across c and −3.2 + 11i along c."]}, "run_times": {"this_property": ["r²SCAN single point with independent-particle optics (8 atoms, 891 k-points, 104 bands, k·p interpolation between the k-points): 78 s on 4 vCPUs (AMD EPYC)."]}}